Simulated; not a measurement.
{"formula": "Rh4Zn3Ge", "space_group": "P4/mmm", "property": "orbital make-up of the electronic states", "method": {"name": "r²SCAN, with Löwdin's projections of the states", "program": "our DFT code", "known_error": "In our tests on 61 crystals, our DFT code and VASP agreed within 0.05 eV on a centre and 1 point on a share nine times in ten, but another choice of orbitals often changes a share by 10 to 60% of itself, and typically moves a centre by 0.1 eV, or by 0.3 for an early metal's d and 0.7 for a metal's p."}, "notes": ["Our DFT code projects the states on free atoms' orbitals, made orthogonal by Löwdin's method, and our own script averages over energy, so counts and shares are approximate.", "A shell's centre is the mean energy of the middle 80% of its filled states, over all its element's atoms, and its marks are the means around their 10% and 90% points. Its count includes its share of the bonds, so a formally empty shell has one too.", "In our tests against measurement (in arXiv:1505.05245 and arXiv:2007.11150), r²SCAN put the d states of Zn and Cd 1.6 to 3.2 eV too high.", "Energies are from the Fermi level, and states are counted down to −12 eV, or −17 for Zn 3d, Ge 4s and Ge 4p. A shell may have gaps between its marks, so its centre is a mean and needn't be a level. Weight in a distant band can pull a mark far out, and the centre too.", "Densities of states are of both spins, and are converged to about 5%, except beside narrow peaks and in dips. Those at the Fermi level are averaged over about 0.1 eV, so beside a steep edge they take in its tail.", "The rest of the states lies in shells that aren't named, such as most elements' outer s, or in no orbital, as between the atoms. Most metals' empty p shells aren't projected on, so their neighbours' counts and shares take in part of that weight."], "structure": {"cell": {"a": 4.223, "c": 5.974}, "sites": [["Rh", "4i", 0, 0.5, 0.256], ["Zn", "1a", 0, 0, 0], ["Zn", "1b", 0, 0, 0.5], ["Zn", "1c", 0.5, 0.5, 0], ["Ge", "1d", 0.5, 0.5, 0.5]], "relaxed_in": "r²SCAN", "starting_structure": "a calculated one from the Open Quantum Materials Database"}, "values": {"filled_shells": {"Rh 4d": {"electrons_per_atom": 8.6, "centre_eV": -2.41, "lower_mark_eV": -5.3, "upper_mark_eV": -0.8}, "Zn 3d": {"electrons_per_atom": 10.0, "centre_eV": -7.06, "lower_mark_eV": -7.4, "upper_mark_eV": -6.0}, "Ge 4s": {"electrons_per_atom": 1.4, "centre_eV": -9.8, "lower_mark_eV": -11.0, "upper_mark_eV": -4.5}, "Ge 4p": {"electrons_per_atom": 2.9, "centre_eV": -4.64, "lower_mark_eV": -7.3, "upper_mark_eV": -1.7}}, "states_at_the_fermi_level_per_eV_per_atom": 0.28, "mean_states_per_eV_per_atom_in_ranges_from_the_fermi_level": {"−1.5 to 0 eV": 0.98, "−0.3 to 0 eV": 0.32, "0 to 0.3 eV": 0.26, "0 to 1.5 eV": 0.3}, "shares_at_the_fermi_level_percent": {"Rh 4d": 76, "Ge 4p": 6, "Zn 3d": 2, "Ge 4s": 1, "the rest": 15}, "states_at_the_fermi_level_per_eV_per_atom_of_its_element": {"Rh 4d": 0.42, "Zn 3d": 0.012, "Ge 4s": 0.028, "Ge 4p": 0.13}}, "ground_state": {"method": "r²SCAN", "program": "our DFT code", "energy_above_hull_meV_per_atom": 11, "magnetic_order": "none"}, "notes_on_the_results": {"notes": ["Within 1.5 eV of the Fermi level the density of states, per eV and atom and averaged over about 0.1 eV, is highest (1.59) at −1.00 eV. It stays above half of that from −2.53 to −0.63 eV, which reaches beyond those 1.5 eV. Within 1.5 eV of the Fermi level it is lowest (0.15) at +0.50 eV.", "The remaining notes are on the crystal's structure and ground state.", "The crystal lies 11 meV per atom above another structure of this formula, one built by analogy with a form of Rh₄Zn₃In, in space group R-3m."]}, "run_times": {"this_property": ["Our DFT code, r²SCAN single point with density of states (8 atoms, 486 k-points, 2,816-point k-mesh for the density of states): 12 s on 16 vCPUs (AMD EPYC)."]}}